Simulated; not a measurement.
{"molecule": "Rh(allyl)3", "what": "How tris(allyl)rhodium ionises, takes up an electron and breaks into ions, in the gas", "formula": "C9H15Rh", "ligands": {"allyl": "allyl"}, "about": "Each species is calculated as one molecule in vacuum, in its lowest form found. Molecules are chosen to fill series, and some have never been made.", "series": ["The ions of M(allyl)3, in the gas", "The ions of RhX3, in the gas", "The ions of Rh(allyl)ₙ, in the gas", "Ions by the loss of allyl from M(allyl)3, in the gas", "Ions by the loss of X from RhX3, in the gas", "Ions by the loss of allyl from Rh(allyl)ₙ, in the gas"], "method": {"program": "PySCF 2.15.1, with density fitting. Our own code converges most of its orbitals, by direct minimisation, moves the atoms, and does some of its sums in a faster order.", "structures": "Relaxed in ωB97X-D3(BJ) and def2-TZVP (def2-SVP on C and H past 12 atoms), with core potentials beyond Kr, and with diffuse s and p functions for an anion. Differences of its forces gave the harmonic vibrations. Hirshfeld's charges and spins rest on spherical, spin-restricted Hartree–Fock atoms in their ground configurations, with fractional fillings.", "search": "A neutral's shapes, conformers and spins were searched with the learned potential OrbMol-v2, and then with DFT. Each ion was relaxed in its likely spins, first in def2-SVP, from the neutral's structure, from forms that the potential proposed and, with up to 8 atoms, from stretched and bent ones. It's the lowest form that any start reached, even if its bonds changed. Other isomers weren't searched for, and may lie lower.", "energies": "Differences of single points on those structures, with all electrons and scalar relativity (X2C), in x2c-TZVPPall with diffuse s, p and d functions (on H, x2c-TZVPall with a diffuse s). Each electronic state is the lowest found in ωB97X-D3(BJ), and the other methods start from it. Open shells are unrestricted, and so is a singlet where that was found to lower it. The main method is ωB97M-V, whose VV10 term is added after convergence, and B2GP-PLYP is a double hybrid. Each species has the spin that is lowest in ωB97M-V, unless all three other functionals put another lower. PBE0, and r²SCAN more so, tend to spread a hole or an extra electron too widely, which makes such ions too stable. An anion counts only if it holds its electron, in ωB97M-V and at its own structure, since the energy of one that doesn't depends on the basis.", "shared_terms": "Every method's value includes the same spin–orbit shift, from two-component X2C with Boettger's screening, in a split-valence basis, with 30% exact and 70% non-collinear Slater exchange, whose spin part is scaled where a transition metal's spin would otherwise change. In tests that scaling itself lowered a state by up to 0.14 eV (2% of an ionisation energy), and which states had it isn't recorded. The shift can also miss much of a degenerate level's lowering, which matters most in small radicals of heavy metals. Adiabatic values and thresholds are for 0 K, with the same unscaled zero-point energies. Vertical ones have none. An affinity is positive where the anion lies below the neutral.", "neutrals_whose_search_was_refined_in_PBE0-D3(BJ)_in_dft": ["Rh(allyl)3", "Rh(allyl)2", "allyl"]}, "checks_against_measurements": ["On 24 measured vertical ionisation energies of transition metals' compounds (d⁰ and d¹⁰ halides and oxides, metallocenes and two carbonyls), ωB97M-V is off by a mean of 0.22 eV (2.3%), which passes the limit of 5% that was set beforehand, as do its trends. It had no case like this one, so this counts as unchecked.", "On 23 measured adiabatic ionisation energies of transition metals' compounds (small oxides, carbonyls, Cp compounds and three monofluorides), ωB97M-V is off by a mean of 0.22 eV (2.9%), which passes the limit of 5% that was set beforehand, as do its trends. It had no case like this one, so this counts as unchecked.", "On 36 measured adiabatic electron affinities of transition metals' compounds (mostly oxides and carbonyls, with only two halides), ωB97M-V is off by a mean of 0.20 eV (9.8%), which passes the limit of 12% that was set beforehand, as do its trends. It had no case like this one, so this counts as unchecked.", "On 14 measured vertical detachment energies (two thirds of them of metal halides' closed-shell anions), ωB97M-V is off by a mean of 0.13 eV (2.7%), but that is too few to judge. It gave no value for 1 more. Its mean signed error is -2.0%, and its largest is 0.22 eV. Its differences between related molecules are 17% off, and 5 of the 5 that are clearly not zero have the right sign. The other methods' mean errors are PBE0-D3(BJ) 11.1% on 14, r²SCAN-D4 15.0% on 14, B2GP-PLYP-D3(BJ) 5.4% on 14, CCSD(T) 1.2% on 14.", "On 16 measured thresholds of dissociative ionisation (of halomethanes, three hydrides and three carbonyls), ωB97M-V is off by a mean of 0.25 eV (2.1%), which passes the limit of 3% that was set beforehand, as do its trends. It had no case like this one, so this counts as unchecked.", "Vertical affinities and the other thresholds have no check of their own."], "check_of_the_search": "120 of these molecules, of up to 25 atoms, were drawn at random and calculated again from other starts, with twice the search. Of 63 main-group ones, 59 kept their ionisation energies and adiabatic affinity within 0.05 eV (about 0.5% of an ionisation energy), and in 1 a value changed by over 0.2 eV or only one search found the ion. Of 57 with a transition metal, 54 kept their ionisation energies and adiabatic affinity within 0.05 eV (about 0.5% of an ionisation energy), and in none a value changed by over 0.2 eV or only one search found the ion.", "check_in_a_second_code": "Psi4 1.11 repeated ωB97M-V's single points for 56 small molecules drawn at random, from its own first guess and with no search for the electronic state. Of 99 adiabatic ionisation energies and affinities, 88 agree within 0.02 eV (about 0.2% of an ionisation energy, or 1% of an affinity), and 9 differ by over 0.1 eV. In 8 of those Psi4's total energies are the higher, as they would be if it stopped in a higher state. The median difference is 0.3 meV. ", "doubts": ["Some of these results are doubtful; see the notes after them."], "ionisation": {"vertical_ionisation_energy": {"eV": {"ωB97M-V": 7.69, "PBE0-D3(BJ)": 7.56, "r²SCAN-D4": 7.51, "B2GP-PLYP-D3(BJ)": 7.92}, "agreement": "They agree on its sign, and span 0.41 eV (5% of ωB97M-V's).", "of_which_eV": {"spin–orbit": 0.0}}, "adiabatic_ionisation_energy": {"eV": {"ωB97M-V": 7.0, "PBE0-D3(BJ)": 6.92, "r²SCAN-D4": 6.84, "B2GP-PLYP-D3(BJ)": 6.99}, "agreement": "They agree on its sign, and span 0.16 eV (2% of ωB97M-V's).", "of_which_eV": {"zero-point": -0.01, "spin–orbit": 0.0}}, "the_ion's_relaxation_from_the_neutral's_structure_in_ωB97M-V_eV": -0.68, "the_orbital_that_is_emptied_in_ωB97M-V": {"percent_on": {"C 2p": 89, "Rh 4d": 6}, "rms_radius_Å": 2.3, "without_that_electron_it_is_a": "doublet"}}, "attachment": {"adiabatic_electron_affinity": {"the_ion_is": "rearranged", "eV": {"ωB97M-V": 0.09, "PBE0-D3(BJ)": 0.11, "r²SCAN-D4": 0.19, "B2GP-PLYP-D3(BJ)": -0.25}, "agreement": "They disagree on its sign, and span 0.44 eV (489% of ωB97M-V's).", "of_which_eV": {"zero-point": 0.2, "spin–orbit": 0.0}}, "anion's_vertical_detachment_energy": {"the_ion_is": "rearranged", "eV": {"ωB97M-V": 1.42, "PBE0-D3(BJ)": 1.36, "r²SCAN-D4": 1.32, "B2GP-PLYP-D3(BJ)": 1.09}, "agreement": "They agree on its sign, and span 0.33 eV (23% of ωB97M-V's).", "of_which_eV": {"spin–orbit": 0.0}}, "the_extra_electron's_orbital_in_the_relaxed_anion_in_ωB97M-V": {"percent_on": {"C 2p": 54, "Rh 4d": 37}, "rms_radius_Å": 2.2, "without_that_electron_it_is_a": "singlet"}, "notes": ["At the neutral's structure, Rh(allyl)3⁻ isn't bound in these calculations, so no vertical affinity is given.", "Rh(allyl)3⁻ has 1 stretched or broken Rh–C bond (3.55 Å).", "A spectrum is unlikely to show the adiabatic value, since that form is so unlike the neutral, and a barrier may lie between them."]}, "breaking": {"a_threshold_is": "The least energy that an electron has to bring, for two parts at rest in their lowest forms. An ion can appear later than that, since no barrier or rate of breaking is calculated, and attachment happens only at the molecule's resonances, which aren't calculated either. A negative threshold means that the step gives out energy. To break a bond into neutrals or an ion pair, an electron usually has to excite the molecule first, which can take several eV more than the energy given. Only the breaks that are listed were calculated, and another, such as one within a ligand or the loss of H2 or HX, may need less.", "breaks": [{"parts": [{"species": "Rh(allyl)2", "name": "bis(allyl)rhodium", "spins": {"Rh(allyl)2": "doublet", "Rh(allyl)2⁺": "singlet", "Rh(allyl)2⁻": "singlet"}, "in_ωB97M-V_eV": {"adiabatic ionisation energy": 6.28, "adiabatic electron affinity": 1.47}}, {"species": "allyl", "name": "allyl radical", "spins": {"allyl": "doublet", "allyl⁺": "singlet", "allyl⁻": "singlet"}, "in_ωB97M-V_eV": {"adiabatic ionisation energy": 8.01, "adiabatic electron affinity": 0.49}}], "thresholds": [{"bond dissociation energy at 0 K": "Rh(allyl)3 → Rh(allyl)2 + allyl", "eV": {"ωB97M-V": 2.03, "PBE0-D3(BJ)": 1.96, "r²SCAN-D4": 1.9, "B2GP-PLYP-D3(BJ)": 2.47}, "agreement": "They agree on its sign, and span 0.57 eV (28% of ωB97M-V's).", "of_which_eV": {"zero-point": -0.2, "spin–orbit": -0.01}}, {"dissociative ionisation": "e⁻ + Rh(allyl)3 → Rh(allyl)2⁺ + allyl + 2 e⁻", "eV": {"ωB97M-V": 8.31, "PBE0-D3(BJ)": 8.26, "r²SCAN-D4": 8.24, "B2GP-PLYP-D3(BJ)": 8.56}, "agreement": "They agree on its sign, and span 0.32 eV (4% of ωB97M-V's).", "of_which_eV": {"zero-point": -0.17, "spin–orbit": 0.0}, "dissociation_energy_of_Rh(allyl)3⁺_into_these_in_ωB97M-V_eV": 1.31}, {"dissociative ionisation": "e⁻ + Rh(allyl)3 → Rh(allyl)2 + allyl⁺ + 2 e⁻", "eV": {"ωB97M-V": 10.04, "PBE0-D3(BJ)": 10.14, "r²SCAN-D4": 10.21, "B2GP-PLYP-D3(BJ)": 10.44}, "agreement": "They agree on its sign, and span 0.40 eV (4% of ωB97M-V's).", "of_which_eV": {"zero-point": -0.14, "spin–orbit": -0.01}, "dissociation_energy_of_Rh(allyl)3⁺_into_these_in_ωB97M-V_eV": 3.04}, {"dissociative attachment": "e⁻ + Rh(allyl)3 → Rh(allyl)2⁻ + allyl", "eV": {"ωB97M-V": 0.57, "PBE0-D3(BJ)": 0.53, "r²SCAN-D4": 0.47, "B2GP-PLYP-D3(BJ)": 0.75}, "agreement": "They agree on its sign, and span 0.28 eV (49% of ωB97M-V's).", "of_which_eV": {"zero-point": -0.29, "spin–orbit": 0.01}, "dissociation_energy_of_Rh(allyl)3⁻_into_these_in_ωB97M-V_eV": 0.65}, {"dissociative attachment": "e⁻ + Rh(allyl)3 → Rh(allyl)2 + allyl⁻", "eV": {"ωB97M-V": 1.55, "PBE0-D3(BJ)": 1.56, "r²SCAN-D4": 1.57, "B2GP-PLYP-D3(BJ)": 2.0}, "agreement": "They agree on its sign, and span 0.45 eV (29% of ωB97M-V's).", "of_which_eV": {"zero-point": -0.28, "spin–orbit": -0.01}, "dissociation_energy_of_Rh(allyl)3⁻_into_these_in_ωB97M-V_eV": 1.63}, {"ion pair": "e⁻ + Rh(allyl)3 → Rh(allyl)2⁺ + allyl⁻ + e⁻", "eV": {"ωB97M-V": 7.83, "PBE0-D3(BJ)": 7.86, "r²SCAN-D4": 7.91, "B2GP-PLYP-D3(BJ)": 8.09}, "agreement": "They agree on its sign, and span 0.26 eV (3% of ωB97M-V's).", "of_which_eV": {"zero-point": -0.24, "spin–orbit": 0.0}}]}], "notes": ["In ωB97M-V the lowest dissociative ionisation here is e⁻ + Rh(allyl)3 → Rh(allyl)2⁺ + allyl + 2 e⁻, at 8.31 eV. It's the lowest in the other methods too.", "In ωB97M-V the lowest dissociative attachment here is e⁻ + Rh(allyl)3 → Rh(allyl)2⁻ + allyl, at 0.57 eV. It's the lowest in the other methods too."]}, "structures": [{"species": "Rh(allyl)3", "spin": "singlet", "in_ωB97X-D3(BJ)": {"parts": [{"part": "Rh", "count": 1, "Hirshfeld_charge_e": 0.39}, {"part": "allyl", "count": 2, "distances_Å": {"Rh–C": [2.128, 2.176, 2.191]}, "Hirshfeld_charge_e": -0.14}, {"part": "allyl", "count": 1, "distances_Å": {"Rh–C": [2.164, 2.186, 2.208]}, "Hirshfeld_charge_e": -0.11}], "angles_degrees": {"allyl–Rh–allyl": [117, 121, 122]}, "zero_point_energy_eV": 5.886, "atoms_Å": "Rh 0.000 0.000 0.000; C -0.917 1.046 1.674; C -1.589 1.339 0.460; C -2.150 0.290 -0.310; H -0.362 1.849 2.169; H -1.309 0.277 2.343; H -1.444 2.321 -0.005; H -2.657 -0.541 0.189; H -2.518 0.526 -1.312; C 0.119 -1.718 -1.381; C 0.512 -2.101 -0.083; C -0.365 -1.903 1.012; H 0.869 -1.726 -2.177; H -0.915 -1.853 -1.709; H 1.570 -2.295 0.116; H 0.029 -2.056 2.021; H -1.433 -2.105 0.895; C 0.833 1.320 -1.528; C 1.478 1.512 -0.284; C 2.127 0.420 0.342; H 1.283 0.664 -2.277; H 0.213 2.127 -1.931; H 1.259 2.411 0.302; H 2.680 -0.294 -0.277; H 2.504 0.546 1.361"}}, {"species": "Rh(allyl)3⁺", "spin": "doublet", "⟨S²⟩_in_ωB97M-V": 0.77, "starts_relaxed": {"by the learned potential": 36, "by DFT": 2}, "in_ωB97X-D3(BJ)": {"parts": [{"part": "Rh", "count": 1, "Hirshfeld_charge_e": 0.44, "Hirshfeld_spin": 0.29}, {"part": "allyl", "count": 1, "distances_Å": {"Rh–C": [2.21, 2.224, 2.325]}, "Hirshfeld_charge_e": 0.2, "Hirshfeld_spin": 0.41}, {"part": "allyl", "count": 1, "distances_Å": {"Rh–C": [2.165, 2.192, 2.198]}, "Hirshfeld_charge_e": 0.18, "Hirshfeld_spin": 0.11}, {"part": "allyl", "count": 1, "distances_Å": {"Rh–C": [2.17, 2.185, 2.231]}, "Hirshfeld_charge_e": 0.18, "Hirshfeld_spin": 0.18}], "angles_degrees": {"allyl–Rh–allyl": [107, 123, 129]}, "zero_point_energy_eV": 5.881, "atoms_Å": "Rh 0.000 0.000 0.000; C -0.615 0.927 1.926; C -1.303 1.560 0.868; C -2.171 0.832 0.037; H 0.158 1.485 2.461; H -1.090 0.122 2.488; H -1.030 2.577 0.576; H -2.682 -0.061 0.405; H -2.566 1.289 -0.874; C 0.743 -1.722 -1.080; C 0.592 -2.100 0.271; C -0.677 -1.907 0.842; H 1.735 -1.710 -1.540; H -0.096 -1.863 -1.774; H 1.469 -2.259 0.907; H -0.816 -2.026 1.919; H -1.566 -2.085 0.225; C 0.676 1.252 -1.718; C 1.302 1.671 -0.536; C 2.031 0.729 0.235; H 1.146 0.513 -2.370; H -0.060 1.907 -2.192; H 1.025 2.628 -0.085; H 2.646 -0.024 -0.264; H 2.358 1.007 1.240"}}, {"species": "Rh(allyl)3⁻", "spin": "doublet", "⟨S²⟩_in_ωB97M-V": 0.76, "spins_relaxed": ["doublet", "quartet"], "starts_relaxed": {"by the learned potential": 32, "by DFT": 4}, "in_ωB97X-D3(BJ)": {"parts": [{"part": "Rh", "count": 1, "Hirshfeld_charge_e": 0.33, "Hirshfeld_spin": 0.59}, {"part": "allyl", "count": 1, "distances_Å": {"Rh–C": [2.102, 2.158, 2.236]}, "Hirshfeld_charge_e": -0.42, "Hirshfeld_spin": 0.04}, {"part": "allyl", "count": 1, "distances_Å": {"Rh–C": [2.135, 2.718, 3.549]}, "Hirshfeld_charge_e": -0.47, "Hirshfeld_spin": 0.14}, {"part": "allyl", "count": 1, "distances_Å": {"Rh–C": [2.148, 2.197, 2.339]}, "Hirshfeld_charge_e": -0.44, "Hirshfeld_spin": 0.22}], "angles_degrees": {"allyl–Rh–allyl": [110, 119, 130]}, "zero_point_energy_eV": 5.689, "atoms_Å": "Rh 0.000 0.000 0.000; C -0.261 1.153 -1.806; C 0.596 1.813 -0.881; C 0.133 2.195 0.405; H 0.178 0.773 -2.735; H -1.319 1.432 -1.868; H 1.677 1.805 -1.074; H -0.902 2.538 0.528; H 0.852 2.600 1.126; C 0.209 -1.867 -1.013; C 1.672 -1.878 -1.032; C 2.504 -1.481 -2.034; H -0.220 -2.692 -0.422; H -0.242 -1.839 -2.018; H 2.150 -2.196 -0.093; H 3.590 -1.445 -1.895; H 2.109 -1.143 -3.000; C -0.043 -1.082 1.911; C -1.234 -0.312 1.731; C -2.166 -0.537 0.702; H 0.631 -0.784 2.723; H -0.057 -2.158 1.701; H -1.340 0.609 2.317; H -2.988 0.173 0.562; H -2.290 -1.526 0.254"}}], "notes_on_the_results": {"doubts": ["In the reference determinant of B2GP-PLYP-D3(BJ), Rh(allyl)3⁺ at the neutral's structure is a mixture of spins (⟨S²⟩ is 1.02, against 0.75 for a pure doublet), which makes B2GP-PLYP-D3(BJ) less sure."]}, "run_times": ["ωB97X-D3(BJ) relaxations of a neutral species, with its vibrations, and its single points in four functionals and with spin–orbit coupling, and its ions at that structure, its Hartree–Fock orbitals and its dipole in small fields, in PySCF (25 atoms): 1,464 s on 16 vCPUs (AMD EPYC).", "search over the ions' shapes, conformers and spins, with the learned potential OrbMol-v2, 3 runs (8 to 25 atoms): 38 to 389 s each on 4 vCPUs (AMD EPYC).", "ωB97X-D3(BJ) relaxations of a cation, with its vibrations, and its single points in four functionals and with spin–orbit coupling, in PySCF (25 atoms): 1,430 s on 16 vCPUs (AMD EPYC).", "ωB97X-D3(BJ) relaxations of an anion, with its vibrations, and its single points in four functionals and with spin–orbit coupling, in PySCF (25 atoms): 1,871 s on 16 vCPUs (AMD EPYC).", "ωB97X-D3(BJ) relaxations of a neutral species, with its vibrations, and its single points in four functionals and with spin–orbit coupling, and its ions at that structure, its Hartree–Fock orbitals and its dipole in small fields, in PySCF (17 atoms): 1,501 s on 8 vCPUs (AMD EPYC).", "ωB97X-D3(BJ) relaxations of a cation, with its vibrations, and its single points in four functionals and with spin–orbit coupling, in PySCF (17 atoms): 688 s on 8 vCPUs (AMD EPYC).", "ωB97X-D3(BJ) relaxations of an anion, with its vibrations, and its single points in four functionals and with spin–orbit coupling, in PySCF (17 atoms): 823 s on 8 vCPUs (AMD EPYC).", "ωB97X-D3(BJ) relaxations of a neutral species, with its vibrations, and its single points in four functionals and with spin–orbit coupling, and its ions at that structure, its Hartree–Fock orbitals and its dipole in small fields, in PySCF (8 atoms): 275 s on 4 vCPUs (AMD EPYC).", "ωB97X-D3(BJ) relaxations of a cation, with its vibrations, and its single points in four functionals and with spin–orbit coupling, in PySCF (8 atoms): 130 s on 4 vCPUs (AMD EPYC).", "ωB97X-D3(BJ) relaxations of an anion, with its vibrations, and its single points in four functionals and with spin–orbit coupling, in PySCF (8 atoms): 205 s on 4 vCPUs (AMD EPYC)."]}